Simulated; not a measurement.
{"formula": "TeO3", "space_group": "P6_322", "property": "phonon spectrum", "method": {"name": "harmonic phonons by finite displacements in r²SCAN", "program": "The DFT code for the forces and phonopy 4.13 for the dynamical matrices, with our own scripts for the force constants, their interpolation and the sums", "known_error": "In our tests of r²SCAN on insulators without moments, the highest optical frequency at Γ, without any longitudinal shift, was typically 1.3% from the measured one (91 crystals) and the entropy at 298 K 1.2% (62), with nine in ten within about 6 and 4%, but one soft polar mode was 30% too low. Those tests had phonopy's usual interpolation, and not this one, which hasn't been tested against measurement. It's least sure for the softest sound waves, which it can make too stiff or too soft, and so for the displacements, above all in layers, chains or molecules."}, "notes": ["The force constants are from frozen waves at 4 distinct wavevectors, on a superlattice that is at least 8 Å across. One further wave was calculated apart, and the interpolation doesn't use it.", "The LO–TO splitting is from Born charges and ε∞ found by perturbation theory with r²SCAN.", "The optical frequencies at Γ are without the shift of the longitudinal modes.", "On a superlattice under 10 Å across the displacements may be off by 5% or more, since it has few of the long waves on which they rest.", "The sums over the modes are given whether or not the crystal survives to each temperature, and leave out anharmonicity and thermal expansion.", "An instability between the calculated wavevectors could be missed, as could a weak one to a uniform strain.", "The Debye temperature is that of a Debye spectrum with the same mean frequency, and can lie far from the usual one, which rests on the sound waves.", "The values leave out spin–orbit coupling."], "values": {"has_imaginary_modes": false, "highest_frequency_cm-1": 832, "optical_frequencies_at_gamma_cm-1": [221, 242, 242, 287, 293, 293, 296, 296, 436, 437, 448, 448, 468, 477, 477, 632, 632, 658, 698, 698, 802], "highest_longitudinal_frequency_at_gamma_cm-1": 832, "frequencies_at_zone_boundary_cm-1": {"M": [93, 155, 186, 191, 224, 242, 248, 250, 267, 335, 407, 421, 421, 427, 446, 455, 494, 552, 613, 620, 661, 698, 803, 809], "L": [130, 130, 189, 189, 231, 231, 269, 269, 302, 302, 415, 415, 421, 421, 466, 466, 501, 501, 642, 642, 678, 678, 798, 798], "A": [158, 158, 182, 182, 226, 226, 232, 232, 345, 345, 407, 407, 411, 411, 426, 426, 505, 505, 600, 600, 709, 709, 820, 820]}, "dispersion_cm-1": {"(ζ, 0, 0)": {"ζ = 0": [0, 0, 0, 221, 242, 242, 287, 293, 293, 296, 348, 436, 437, 448, 448, 468, 477, 528, 632, 632, 658, 698, 802, 814], "ζ = 1/8": [36, 50, 62, 222, 239, 241, 276, 285, 287, 312, 357, 434, 434, 446, 448, 466, 480, 533, 630, 632, 655, 699, 803, 814], "ζ = 1/4*": [69, 94, 118, 219, 236, 240, 261, 270, 279, 326, 373, 426, 430, 442, 450, 460, 485, 542, 625, 625, 652, 702, 803, 811], "ζ = 3/8*": [88, 133, 163, 204, 234, 236, 253, 260, 267, 333, 394, 422, 424, 434, 451, 453, 491, 550, 616, 621, 658, 700, 803, 810], "ζ = 1/2": [93, 155, 186, 191, 224, 242, 248, 250, 267, 335, 407, 421, 421, 427, 446, 455, 494, 552, 613, 620, 661, 698, 803, 809]}, "(ζ, ζ, 0)": {"ζ = 0": [0, 0, 0, 221, 242, 242, 287, 293, 293, 296, 348, 436, 437, 448, 448, 468, 477, 528, 632, 632, 658, 698, 802, 814], "ζ = 1/6*": [85, 107, 128, 219, 227, 241, 254, 263, 289, 328, 378, 421, 433, 435, 456, 458, 478, 548, 612, 638, 650, 700, 804, 809], "ζ = 1/4*": [119, 151, 162, 202, 211, 221, 251, 270, 278, 343, 400, 415, 424, 439, 441, 465, 469, 561, 597, 646, 654, 695, 806, 806], "ζ = 1/3*": [139, 175, 175, 191, 191, 207, 262, 262, 279, 350, 415, 415, 421, 421, 453, 453, 467, 567, 591, 654, 654, 690, 805, 805], "ζ = 1/2": [93, 155, 186, 191, 224, 242, 248, 250, 267, 335, 407, 421, 421, 427, 446, 455, 494, 552, 613, 620, 661, 698, 803, 809]}, "(0, 0, ζ)": {"ζ = 0": [0, 0, 0, 242, 242, 287, 293, 293, 296, 296, 319, 436, 437, 448, 448, 468, 477, 477, 632, 632, 698, 698, 802, 832], "ζ = 1/8*": [44, 44, 67, 232, 239, 272, 280, 285, 311, 316, 328, 431, 433, 436, 455, 465, 466, 495, 614, 652, 673, 715, 804, 832], "ζ = 1/4*": [86, 90, 131, 213, 225, 254, 261, 279, 326, 333, 352, 417, 426, 432, 433, 458, 481, 506, 600, 644, 672, 722, 808, 830], "ζ = 3/8*": [124, 137, 187, 188, 211, 230, 241, 263, 339, 344, 383, 408, 416, 421, 428, 442, 495, 509, 594, 618, 692, 720, 814, 826], "ζ = 1/2": [158, 158, 182, 182, 226, 226, 232, 232, 345, 345, 407, 407, 411, 411, 426, 426, 505, 505, 600, 600, 709, 709, 820, 820]}}, "density_of_states": {"bin_width_cm-1": 50, "percent_of_modes": [0, 2, 6, 6, 13, 9, 6, 2, 16, 10, 4, 1, 7, 9, 1, 2, 6]}, "mean_frequency_cm-1": 418, "mean_frequency_by_element_cm-1": {"Te": 253, "O": 473}, "debye_temperature_of_the_mean_frequency_K": 802, "widest_gap_cm-1": 68, "branch_groups": [{"branches": 18, "range_cm-1": [0, 567], "kinetic_energy_percent": {"O": 68, "Te": 32}}, {"branches": 4, "range_cm-1": [591, 722], "kinetic_energy_percent": {"O": 97}}, {"branches": 2, "range_cm-1": [790, 832], "kinetic_energy_percent": {"O": 96}}], "zero_point_energy_meV_per_atom": 77.7, "vibrational_free_energy_meV_per_atom": {"50 K": 78, "100 K": 77, "200 K": 71, "298 K": 59, "600 K": -13, "1000 K": -162}, "vibrational_entropy_J_per_K_mol_atoms": {"50 K": 0.5, "100 K": 2.7, "200 K": 9.0, "298 K": 15.2, "600 K": 29.6, "1000 K": 41.5}, "isochoric_heat_capacity_J_per_K_mol_atoms": {"50 K": 1.4, "100 K": 5.5, "200 K": 13.2, "298 K": 17.7, "600 K": 22.6, "1000 K": 24.1}, "isochoric_specific_heat_at_298_K_J_per_g_K": 0.403, "mean_on_site_force_constant_N_per_m": {"Te": 646, "O": 244}, "rms_displacement_along_one_axis_at_298_K_Å": {"Te": 0.047, "O": 0.07}, "rms_displacement_along_one_axis_at_0_K_Å": {"Te": 0.026, "O": 0.052}, "rms_displacement_by_axis_at_298_K_Å": {"Te": {"c": 0.045, "perpendicular to c": 0.049}, "O": {"c": 0.073, "perpendicular to c": 0.069}}}, "measured": ["Measured on TeO3 (R-3c): standard entropy 63.48 J/(mol K), or 15.87 J/(K·mol of atoms) (298 K).", "Measured on TeO3 (R-3c): standard entropy 63.48 J/(mol K) (298 K)."], "structure": {"cell": {"a": 4.77, "c": 4.45}, "sites": [["Te", "2c", "1/3", "2/3", 0.25], ["O", "6g", 0.3395, 0, 0]], "relaxed_in": "r²SCAN", "starting_structure": "a calculated one from the Open Quantum Materials Database"}, "ground_state": {"method": "r²SCAN", "program": "dft", "energy_above_hull_meV_per_atom": 76, "magnetic_order": "none"}, "notes_on_the_results": {"notes": ["For the interpolation, each force constant, apart from the dipoles' part, which is summed by Ewald's method, is shared among its pair's periodic images, with weights that fall as the seventh power of their distance, and the shares are then adjusted to meet Born and Huang's conditions of rotational invariance and zero stress. That leaves the modes at the superlattice's own wavevectors as they were calculated.", "Calculated apart, the lowest mode is 36 cm⁻¹ at q = (1/8, 0, 0), where the interpolation gives 38. Wavevectors q are in the reciprocal axes of the conventional cell.", "The zone's boundary is listed only where a wave doubles the cell. The softest mode there has 82% of its kinetic energy on Te and 18% on O, and moves the atoms mostly perpendicular to c. Te moves furthest.", "The dispersion's lines are in the reciprocal axes of the conventional cell, and run from Γ up to the wave that doubles the primitive cell. A point with * is interpolated, which is least sure for the lowest branches, and can make a real mode imaginary, or an imaginary one real. At ζ = 0 the longitudinal modes have their shift for that direction. On a superlattice under 10 Å across, a low mode with * can be off by half or more, as one was in our test of HfVGe.", "The remaining notes are on the crystal's structure and ground state.", "The crystal lies 76 meV per atom above another structure of this formula, a measured one (COD 7035629) in space group R-3c.", "At its size, the gap in r²SCAN is typically 20 to 40% too narrow, by our tests, and can be under half the real one."]}, "run_times": {"this_property": ["r²SCAN single point, 2 runs (8 atoms): 15 s (10×10×10 k-mesh) and 25 s (640 k-points) on 4 vCPUs (Intel Xeon).", "r²SCAN single point, 28 runs: from 12 s (8 atoms, 10×10×10 k-mesh) to 3.1 min (64 atoms, 80 k-points) on 16 vCPUs, summing to 20 min.", "r²SCAN DFPT permittivity and Born charges with their ground state (8 atoms, 7×7×7 k-mesh, further k-points of its own for the field's response): 22 s on 16 vCPUs (Intel Xeon).", "phonopy, phonon spectrum and thermal properties from given force constants (8 atoms): 3 s on 4 vCPUs (Intel Xeon).", "phonopy, phonon spectrum and thermal properties from given force constants (8 atoms): 8 s on 1 vCPU (Intel Xeon).", "phonopy, phonon density of states from given force constants (8 atoms): 3 s on 1 vCPU (Intel Xeon).", "phonopy, phonon dispersion from given force constants (8 atoms): 1 s on 1 vCPU (Intel Xeon).", "Together these used 5.4 vCPU-hours."]}}